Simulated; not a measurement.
{"formula": "Sr2Ge", "space_group": "Pnma", "property": "electric field gradients and quadrupole couplings", "method": {"name": "r²SCAN", "program": "dft", "known_error": "In our tests on 74 crystals, 83 quadrupole couplings of various elements lay typically 10% from the measured ones, and within 25% four times in five, though small ones can be far off."}, "notes": ["The gradients are for atoms at rest. Vzz is the tensor's principal value of largest size. A coupling is the size of eQVzz/h, for the isotope's tabulated quadrupole moment Q (Stone, IAEA, INDC(NDS)-0833, 2021). A site's number counts its element's sites in the structure's order."], "values": {"sites": {"Sr1": {"Vzz_1e21_V_per_m2": 2.42, "asymmetry": 0.47, "isotope": "87Sr", "quadrupole_coupling_size_MHz": 17.8, "highest_NQR_line_MHz": 2.92}, "Sr2": {"Vzz_1e21_V_per_m2": 2.8, "asymmetry": 0.27, "isotope": "87Sr", "quadrupole_coupling_size_MHz": 20.6, "highest_NQR_line_MHz": 3.42}, "Ge": {"Vzz_1e21_V_per_m2": 0.84, "asymmetry": 0.38, "Vzz_axis": "towards a neighbouring Sr", "isotope": "73Ge", "quadrupole_coupling_size_MHz": 3.99, "highest_NQR_line_MHz": 0.658}}}, "structure": {"cell": {"a": 8.158, "b": 5.163, "c": 9.598}, "sites": [["Sr", "4c", 0.0178, 0.25, 0.1733], ["Sr", "4c", 0.1503, 0.25, 0.5791], ["Ge", "4c", 0.2532, 0.25, 0.8992]], "relaxed_in": "r²SCAN", "starting_structure": "a measured one from the Crystallography Open Database"}, "ground_state": {"method": "r²SCAN", "program": "dft", "energy_above_hull_meV_per_atom": 0, "magnetic_order": "none"}, "notes_on_the_results": {"notes": ["By Löwdin's projections, Ge's p orbital along the axis of Vzz holds 1.12 electrons, and the two across it 1.13 each on average. These counts move charge from anions to cations, so they compare only between sites with like neighbours, and to about 0.03 electron. So small an imbalance says little about the gradient.", "The remaining notes are on the crystal's structure and ground state.", "At its size, the gap in r²SCAN is typically 20 to 40% too narrow, by our tests, and can be under half the real one."]}, "run_times": {"this_property": ["r²SCAN single point with electric field gradients (12 atoms, 108 k-points): 8 s on 4 vCPUs (AMD EPYC).", "r²SCAN single point (12 atoms, 108 k-points): 12 s on 4 vCPUs (AMD EPYC).", "Together these used 80 vCPU-seconds."]}}